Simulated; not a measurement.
{"formula": "RaN2", "space_group": "C2/c", "property": "relaxed structure and formation energy", "method": {"name": "r²SCAN", "program": "dft", "known_error": "On compounds other than oxides and halides in our tests, it missed measured formation enthalpies by 0.06 eV per atom and volumes by 1.6% on average."}, "notes": ["A learned potential took the relaxation's first steps, and DFT finished it. No distortion of lower symmetry was looked for, except any that an order of spins or orbitals brings, so the crystal may be unstable against one.", "The values with spin–orbit coupling rest on a further run, with no atom moved and the spins started along c. All the others leave it out.", "The hull is built from a list of measured and predicted phases of these elements, in the same method. Most of those were relaxed by a learned potential and then loosely by DFT, which in a few left the potential's cell as it was.", "The states at the Fermi level are averaged over about 0.1 eV.", "The formation energy is relative to bcc Ra and N₂ molecules.", "Nearly all the compounds of Ra from which the hull is built are copies of like elements' compounds, so a missing competing phase is likelier than usual.", "Radium has no stable isotope, so this crystal is radioactive."], "caution": "Some of these results are doubtful; see the notes after them.", "values": {"formation_energy_eV_per_atom": -0.538, "energy_above_hull_meV_per_atom": 0, "cohesive_energy_eV_per_atom": 4.22, "band_gap_eV": 0.0, "states_at_fermi_level_per_eV_per_atom": 0.16, "unenhanced_sommerfeld_coefficient_mJ_per_K2_per_mol_of_atoms": 0.37, "density_g_per_cm3": 6.92, "volume_Å3_per_atom": 20.31, "magnetic_order": "antiferromagnetic", "kind_of_order_is_decided_in_this_method": true, "net_moment_μB_per_formula_unit": 0.0, "formation_energy_with_spin_orbit_eV_per_atom": -0.534, "band_gap_with_spin_orbit_eV": 0.0, "states_at_fermi_level_with_spin_orbit_per_eV_per_atom": 0.16, "dimensions_of_bonding": 3, "is_polar": false, "nearest_neighbours_Å": {"N–N": 1.24, "Ra–N": 2.75}, "neighbours": {"Ra": "10 N at 2.75 to 3.12 Å", "N": "1 N at 1.24 Å and 5 Ra at 2.75 to 3.12 Å"}, "lowest_mixture_of_other_formulas": [{"formula": "RaN", "space_group": "C2/m", "share_of_atoms": 0.667, "formation_energy_eV_per_atom": -0.424, "structure_is_by_analogy": true}, {"formula": "N2", "space_group": "Pa-3", "share_of_atoms": 0.333, "formation_energy_eV_per_atom": -0.016, "structure_is_from": "the Materials Project"}], "energy_above_that_mixture_meV_per_atom": -250}, "structure": {"cell": {"a": 7.377, "b": 4.533, "c": 7.558, "beta": 105.34}, "sites": [["Ra", "4e", 0, 0.1993, 0.25], ["N", "8f", 0.204, 0.3526, 0.9563]], "relaxed_in": "r²SCAN", "before_relaxation": {"source": "a guess, made by putting other elements into another crystal's structure, with its cell estimated from like compounds, by learned potentials and a fit to DFT's volumes", "space_group": "C2/c", "cell": {"a": 7.348, "b": 4.531, "c": 7.518, "beta": 104.99}, "sites": [["Ra", "4e", 0, 0.1986, 0.25], ["N", "8f", 0.2024, 0.3497, 0.9569]]}}, "notes_on_the_results": {"notes": ["Through its 10 N, Ra shares faces with 6 Ra, and edges with 10 Ra.", "Another structure of this formula, one built by analogy with a form of SrN₂, in space group I4/mmm, lies 3 meV per atom below the crystal, which counts as a tie, and has nearly the same volume.", "The relaxed crystal is itself among the listed phases, one built by analogy with a form of BaN₂.", "Only some starts reach its moments, and DFT often gives such a metal moments that the real one lacks, so this one's may not be real.", "In its magnetic order, a distortion strains the crystal by up to 0.5%, which is averaged out in the structure that is given.", "Its electrons could fill whole bands, but these overlap the next by at least 1.05 eV."]}, "run_times": {"relaxation_and_ground_state": ["The learned potential PET-MAD, first guess at the structure, which DFT may not use (6 atoms): 13 s on 4 vCPUs (AMD EPYC).", "r²SCAN single point, 5 runs (6 atoms): from 8 s (256 k-points, light settings) to 80 s (72 k-points, spin-polarised) on 4 vCPUs (Intel Xeon), summing to 3.3 min.", "r²SCAN single point, 7 runs (spin-polarised): from 12 s (12 atoms, 128 k-points, light settings) to 66 s (12 atoms, 384 k-points) on 16 vCPUs (Intel Xeon), summing to 4.4 min.", "r²SCAN relaxation, 3 runs: from 39 s (6 atoms, 324 k-points, 7 steps) to 3.3 min (12 atoms, 180 k-points, spin-polarised, 7 steps) on 16 vCPUs (Intel Xeon), summing to 5.5 min.", "r²SCAN single point with band energies (12 atoms, 384 k-points, bands at 529 k-points, spin-polarised): 3.3 min on 16 vCPUs (Intel Xeon).", "r²SCAN single point with density of states (12 atoms, 84 k-points, 672-point k-mesh for the density of states, spin-polarised): 32 s on 16 vCPUs (Intel Xeon).", "r²SCAN+SOC single point with density of states (12 atoms, 84 k-points, 672-point k-mesh for the density of states): 8.0 min on 16 vCPUs (Intel Xeon).", "Together these used 6.0 vCPU-hours."]}}